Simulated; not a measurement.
{"formula": "Nb2FeSi3", "space_group": "P6_3/mmc", "property": "Bader charges", "method": {"name": "r²SCAN, with Bader's analysis of the density", "program": "our DFT code", "known_error": "In our tests on over 100 crystals, our DFT code's and VASP's mean charges of an element differed by 0.01 e in the median, and by about 0.3 e at most, in perchlorates, where our DFT code's match a calculation with all the electrons."}, "notes": ["A Bader charge is not an oxidation state: in a salt it's usually smaller, and in an alloy it also counts how the atoms share the space.", "Our own script averages the atoms' charges, and gives any maximum of the density on a bond between two like atoms of a non-metal or metalloid to those atoms.", "Electrons between the atoms, as in an electride, count as an atom's unless the density has a maximum there.", "The remaining notes are on the crystal's structure and ground state.", "r²SCAN puts the magnetic metals Cr, Fe and Co too low in energy beside many of their compounds, so one that has been made can seem unstable, most of all where that element is among its competing phases."], "values": {"mean_charges_e": {"Nb": 0.88, "Fe": -0.62, "Si": -0.38}, "mean_basin_volumes_Å3": {"Nb": 13.7, "Fe": 12.1, "Si": 13.1}}, "structure": {"cell": {"a": 4.929, "c": 7.488}, "sites": [["Nb", "4f", "1/3", "2/3", 0.0678], ["Fe", "2a", 0, 0, 0], ["Si", "6h", 0.8328, 0.6656, 0.25]], "relaxed_in": "r²SCAN", "starting_structure": "a calculated one from the Open Quantum Materials Database"}, "ground_state": {"method": "r²SCAN", "program": "our DFT code", "energy_above_hull_meV_per_atom": 27, "magnetic_order": "none"}, "run_times": {"this_property": ["Our DFT code, r²SCAN single point with Bader charges (12 atoms, 700 k-points): 28 s on 4 vCPUs (AMD EPYC)."]}}